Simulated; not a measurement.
{"formula": "Nb3Fe", "space_group": "Pm-3n", "property": "optical response and colour of a metal", "method": {"name": "r²SCAN", "program": "dft", "known_error": "In our tests on 21 metals, its reflectance near 633 nm missed the measured one by 4 percentage points in the median, but by 19 to 28 in copper, TiN and AuAl₂, and in an earlier test by 38 in VN."}, "notes": ["The spectrum is that of independent particles, without local fields or spin–orbit coupling. The free electrons' damping isn't calculated, but taken as 0.1 eV. The transitions between bands are smeared by 0.1 eV, and their lifetimes, which would smooth peaks and dips, are left out.", "A reflectance is a flat surface's at normal incidence, and the colour is that of its mirror reflection in daylight. They and ε are means over polarisations. The film is free-standing and has that mean ε, and the sunlight is AM1.5G. The sphere is far smaller than the wavelength, and a value for a range is a mean over photon energy.", "These are the figures of the magnetic order that is given, and can change much with that order. The plasma energy and colour can be far off if the moments are false.", "The lowest plasmon is taken as the first energy at which ε₁ rises through zero with an ε₂ under 2, or under 5 if that zero is sharp. The strongest peak of energy loss can lie far higher. Over 8 eV ε₁ often grazes zero, so the plasmon can be many eV wide, and another zero could have counted. Its energy hasn't been tested against measurement.", "The remaining notes are on the crystal's structure and ground state.", "r²SCAN puts the magnetic metals Cr, Fe and Co too low in energy beside many of their compounds, so one that has been made can seem unstable, most of all where that element is among its competing phases.", "r²SCAN can give a metal moments that are too large, or that the real one lacks, and can choose the wrong order."], "structure": {"cell": {"a": 5.101}, "sites": [["Nb", "6c", 0.25, 0, 0.5], ["Fe", "2a", 0, 0, 0]], "relaxed_in": "r²SCAN", "starting_structure": "a calculated one from the Alexandria database"}, "values": {"unscreened_plasma_energy_of_free_electrons_eV": 2.29, "lowest_plasmon_eV": 10.16, "interband_onset_eV": null, "reflectance_percent": {"450 nm": 63, "550 nm": 66, "633 nm": 70, "650 nm": 70}, "permittivity_at_633_nm": {"ε1": -15, "ε2": 32}, "interband_ε2": {"0.5 eV": 122, "0.75 eV": 102, "1 eV": 81, "1.25 eV": 67, "1.5 eV": 59, "2 eV": 31, "3 eV": 16, "5 eV": 11}, "plasmonic_quality_−ε1/ε2_at_633_nm": 0.46, "colour_CIELAB": {"L*": 86, "a*": 1, "b*": 4, "C*": 4}, "sunlight_absorbed_by_an_opaque_piece_percent": 30, "daylight_through_a_10_nm_film_percent": 15, "absorption_of_a_small_sphere_in_water_um2_per_um3": {"400 to 700 nm": 11, "700 to 1350 nm": 2.3}, "mean_interband_ε2_from_800_to_2500_nm": 85}, "ground_state": {"method": "r²SCAN", "program": "dft", "energy_above_hull_meV_per_atom": 43, "magnetic_order": "antiferromagnetic"}, "notes_on_the_results": {"notes": ["The mean ε₁ first rises through zero at 0.45 eV, but with an ε₂ of 139 that is too damped to count as a plasmon. The lowest zero that is sharp, or has little loss, is the plasmon at 10.16 eV.", "Up to 8 eV, the mean ε₂ of the transitions between bands has a local peak of 14 at 4.6 eV. It is already over 1 at 0.3 eV, the lowest energy that is looked at, so no onset is given. A clear window, in which it stays under 1 just above the plasmon, is looked for only where the plasmon lies under 5 eV.", "The absorption of a small sphere of it in water has no strong, clear peak between 0.5 and 5 eV, but rises to 48 μm² per μm³ by 5 eV. The sphere's plasmon needs ε₁ near −3.5 and a small ε₂."]}, "run_times": {"this_property": ["r²SCAN single point with independent-particle optics (16 atoms, 7×7×7 k-mesh, 271 bands, k·p interpolation between the k-points, spin-polarised): 88 s on 16 vCPUs (AMD EPYC)."]}}